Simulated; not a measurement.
{"formula": "Cs3Tl(SeO4)2", "space_group": "P-3m1", "property": "electric field gradients and quadrupole couplings", "method": {"name": "r²SCAN", "program": "dft", "known_error": "In our tests on 74 crystals, 83 quadrupole couplings of various elements lay typically 10% from the measured ones, and within 25% four times in five, though small ones can be far off."}, "notes": ["The gradients are for atoms at rest. Vzz is the tensor's principal value of largest size. A coupling is the size of eQVzz/h, for the isotope's tabulated quadrupole moment Q (Stone, IAEA, INDC(NDS)-0833, 2021). A site's number counts its element's sites in the structure's order.", "Spin–orbit coupling is left out, which can move the gradients at and beside Tl. In our tests it moved some heavy elements' by next to nothing, and Bi's in Bi₂Se₃ by over half.", "We haven't compared a gradient at Tl with measurement, so the known error doesn't cover it.", "The remaining notes are on the crystal's structure and ground state.", "The gap in r²SCAN is typically 20 to 30% too narrow, by our tests.", "With spin–orbit coupling a gap in r²SCAN is usually too narrow, so it needn't be nearer the real one than the gap without."], "values": {"sites": {"Cs1": {"Vzz_1e21_V_per_m2": -2.73, "asymmetry": 0.0, "isotope": "133Cs", "quadrupole_coupling_size_MHz": 0.226, "highest_NQR_line_MHz": 0.048}, "Cs2": {"Vzz_1e21_V_per_m2": 1.25, "asymmetry": 0.0, "isotope": "133Cs", "quadrupole_coupling_size_MHz": 0.104, "highest_NQR_line_MHz": 0.022}, "Tl": {"Vzz_1e21_V_per_m2": 0.45, "asymmetry": 0.0}, "Se": {"Vzz_1e21_V_per_m2": -2.5, "asymmetry": 0.0}, "O1": {"Vzz_1e21_V_per_m2": 17.3, "asymmetry": 0.0, "Vzz_axis": "along c (towards a neighbouring Se)", "isotope": "17O", "quadrupole_coupling_size_MHz": 10.7, "highest_NQR_line_MHz": 3.22}, "O2": {"Vzz_1e21_V_per_m2": 17.1, "asymmetry": 0.0, "Vzz_axis": "towards a neighbouring Se", "isotope": "17O", "quadrupole_coupling_size_MHz": 10.6, "highest_NQR_line_MHz": 3.17}}}, "structure": {"cell": {"a": 6.445, "c": 8.31}, "sites": [["Cs", "1a", 0, 0, 0], ["Cs", "2d", "1/3", "2/3", 0.3255], ["Tl", "1b", 0, 0, 0.5], ["Se", "2d", "1/3", "2/3", 0.7784], ["O", "2d", "1/3", "2/3", 0.9749], ["O", "6i", 0.1943, 0.8057, 0.7073]], "relaxed_in": "r²SCAN", "starting_structure": "a calculated one from the Alexandria database"}, "ground_state": {"method": "r²SCAN", "program": "dft", "energy_above_hull_meV_per_atom": 10, "magnetic_order": "none"}, "notes_on_the_results": {"notes": ["By Löwdin's projections, O1's p orbital along the axis of Vzz holds 1.35 electrons, and the two across it 1.79 each on average; O2's p orbital along the axis of Vzz holds 1.36 electrons, and the two across it 1.79 each on average. These counts move charge from anions to cations, so they compare only between sites with like neighbours, and to about 0.03 electron. In our tests such counts followed large changes of a gradient, but not always those of about 10%."]}, "run_times": {"this_property": ["r²SCAN single point with electric field gradients (14 atoms, 144 k-points): 22 s on 4 vCPUs (Intel Xeon).", "r²SCAN single point (14 atoms, 144 k-points): 27 s on 4 vCPUs (Intel Xeon).", "Together these used 3.3 vCPU-minutes."]}}